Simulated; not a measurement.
{"formula": "K5Zr2F13", "space_group": "C2/m", "property": "electric field gradients and quadrupole couplings", "method": {"name": "r²SCAN", "program": "dft", "known_error": "In our tests on 74 crystals, 83 quadrupole couplings of various elements lay typically 10% from the measured ones, and within 25% four times in five, though small ones can be far off."}, "notes": ["The gradients are for atoms at rest. Vzz is the tensor's principal value of largest size. A coupling is the size of eQVzz/h, for the isotope's tabulated quadrupole moment Q (Stone, IAEA, INDC(NDS)-0833, 2021). A site's number counts its element's sites in the structure's order.", "The remaining notes are on the crystal's structure and ground state.", "The gap of a halide in r²SCAN is typically 25 to 35% too narrow, by our tests."], "caution": "Some of these results are doubtful; see the notes after them.", "values": {"sites": {"K1": {"Vzz_1e21_V_per_m2": 2.75, "asymmetry": 0.32, "Vzz_axis": "at 75° to its shortest bond (to F)", "isotope": "39K", "quadrupole_coupling_size_MHz": 4.01, "highest_NQR_line_MHz": 2.04}, "K2": {"Vzz_1e21_V_per_m2": 2.05, "asymmetry": 0.66, "Vzz_axis": "at 73° to its shortest bond (to F)", "isotope": "39K", "quadrupole_coupling_size_MHz": 2.99, "highest_NQR_line_MHz": 1.6}, "K3": {"Vzz_1e21_V_per_m2": -0.82, "asymmetry": 0.62, "Vzz_axis": "at 41° to its shortest bond (to F)", "isotope": "39K", "quadrupole_coupling_size_MHz": 1.2, "highest_NQR_line_MHz": 0.638}, "Zr": {"Vzz_1e21_V_per_m2": -4.7, "asymmetry": 0.98, "isotope": "91Zr", "quadrupole_coupling_size_MHz": 20.0, "highest_NQR_line_MHz": 5.31}, "F1": {"Vzz_1e21_V_per_m2": 9.24, "asymmetry": 0.2}, "F2": {"Vzz_1e21_V_per_m2": 4.28, "asymmetry": 0.64}, "F3": {"Vzz_1e21_V_per_m2": 5.5, "asymmetry": 0.41}, "F4": {"Vzz_1e21_V_per_m2": 4.3, "asymmetry": 0.77}}}, "structure": {"cell": {"a": 12.521, "b": 6.079, "c": 8.983, "beta": 97.51}, "sites": [["K", "2a", 0, 0, 0], ["K", "4i", 0.1551, 0, 0.4282], ["K", "4i", 0.2788, 0, 0.8422], ["Zr", "4i", 0.4265, 0, 0.2635], ["F", "2d", 0, 0.5, 0.5], ["F", "8j", 0.0506, 0.2823, 0.252], ["F", "8j", 0.1326, 0.2956, 0.9114], ["F", "8j", 0.1723, 0.284, 0.6414]], "relaxed_in": "r²SCAN", "starting_structure": "a guess, made by putting other elements into another crystal's structure, and relaxing or resizing it with learned potentials"}, "ground_state": {"method": "r²SCAN", "program": "dft", "energy_above_hull_meV_per_atom": 1, "magnetic_order": "none"}, "notes_on_the_results": {"notes": ["Where the asymmetry is near 1, Vzz's sign and axis say little."]}, "run_times": {"this_property": ["r²SCAN single point with electric field gradients (20 atoms, 120 k-points): 11 s on 16 vCPUs (Intel Xeon)."]}}